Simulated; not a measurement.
{"formula": "Rb3Ce2YTe6", "space_group": "C2/m", "property": "a calculation that gave no result", "of": {"calculation": "harmonic phonons", "settings": {"functional": "r2SCAN", "listed": true}}, "method": {"name": "harmonic phonons, for the crystal as relaxed in r²SCAN+rVV10", "program": "dft"}, "notes": ["The remaining notes are on the crystal's structure and ground state.", "r²SCAN leaves the 4f electron of trivalent Ce at the Fermi level, which can make an insulator a metal. A partly filled 4f shell has several states in r²SCAN, and a calculation can end in one that is up to 0.1 eV per atom above the lowest.", "r²SCAN+rVV10 can choose the wrong magnetic order, or give one to a crystal that really has none."], "caution": "The crystal's structure or ground state is in some doubt; see the notes after the results.", "structure": {"cell": {"a": 7.986, "b": 13.833, "c": 8.832, "beta": 107.55}, "sites": [["Rb", "2a", 0, 0, 0], ["Rb", "4g", 0, 0.3307, 0], ["Ce", "4h", 0, 0.1663, 0.5], ["Y", "2d", 0, 0.5, 0.5], ["Te", "4i", 0.2445, 0, 0.7067], ["Te", "8j", 0.2308, 0.3376, 0.7056]], "relaxed_in": "r²SCAN+rVV10", "starting_structure": "a calculated one from the Alexandria database"}, "ground_state": {"method": "r²SCAN+rVV10", "program": "dft", "energy_above_hull_meV_per_atom": 2, "magnetic_order": "antiferromagnetic"}, "notes_on_the_results": {"notes": ["It was stopped before it finished.", "The remaining notes are on the crystal's structure and ground state.", "Beside the open 4f shell of trivalent Ce, the gap in r²SCAN+rVV10 usually opens at the 4f levels, and one of this size was typically a third of HSE06's in our tests."]}, "run_times": {"this_calculation": ["r²SCAN+rVV10 single point, 68 runs (spin-polarised): from 3.1 min (12 atoms, 4×4×4 k-mesh) to 2.4 h (24 atoms, 32 k-points) on 16 vCPUs, summing to 30 h.", "r²SCAN+rVV10 single point, 15 runs (24 atoms, 32 k-points, spin-polarised): 8.7 to 62 min each on 32 vCPUs, summing to 8.1 h.", "r²SCAN+rVV10 single point, with its SCF unconverged, 2 runs (24 atoms, 32 k-points, spin-polarised): 52 to 99 min each on 16 vCPUs (Intel Xeon).", "PBEsol+U single point, 4 runs (12 atoms, spin-polarised): from 48 s (18 k-points, light settings) to 86 s (3×3×3 k-mesh) on 4 vCPUs (Intel Xeon), summing to 4.2 min.", "PBEsol+U search for the lowest filling of the orbitals, 2 runs (12 atoms, 8 k-points, spin-polarised, light settings): 20 s to 2.8 min each on 4 vCPUs (Intel Xeon).", "PBEsol+U relaxation, 2 runs (12 atoms, spin-polarised): 83 s (3×3×3 k-mesh, 5 steps) and 2.6 min (100 k-points, 2 steps) on 16 vCPUs (Intel Xeon).", "PBEsol+U single point with band energies, 5 runs (12 atoms, 100 k-points, spin-polarised): from 83 s (bands at 9 k-points) to 4.8 min (bands at 43 k-points) on 16 vCPUs (Intel Xeon), summing to 12 min.", "PBEsol+U DFPT permittivity and Born charges with their ground state (12 atoms, 40 k-points, 160-point k-mesh for the field's response in a reduced basis, spin-polarised): 8.6 min on 16 vCPUs (Intel Xeon).", "PBEsol+U DFPT permittivity and Born charges with their ground state (12 atoms, 180 k-points, 640-point k-mesh for the field's response in a reduced basis, spin-polarised): 17 min on 32 vCPUs (Intel Xeon).", "Together these used 801 vCPU-hours."]}}